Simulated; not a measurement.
{"formula": "CrTiV2O6", "space_group": "R3", "property": "altermagnetism and spin splitting", "method": {"name": "r²SCAN+U (U = 1 eV on Cr, 1.4 eV on Ti and 1 eV on V)", "program": "dft", "known_error": "Its classing of a given order agreed with a second analysis for all 137 antiferromagnets in our tests, so it is as sure as the calculated order and structure."}, "notes": ["In the calculated order, spins are opposed in all of the Cr–V1 pairs at 2.76 Å and in all of the Cr–V2 pairs at 2.93 Å. An element's sites are numbered as they come in the structure. The real crystal's pattern can be another.", "The remaining notes are on the crystal's structure and ground state.", "In our tests on oxides, the gap in r²SCAN with a U missed measured ones by 0.5 eV on average, and was about as often too wide as too narrow.", "r²SCAN+U can choose the wrong magnetic order, or give one to a crystal that really has none."], "structure": {"cell": {"a": 5.036, "c": 13.861}, "sites": [["Cr", "3a", 0, 0, 0], ["Ti", "3a", 0, 0, 0.4971], ["V", "3a", 0, 0, 0.1991], ["V", "3a", 0, 0, 0.6944], ["O", "9b", 0.0094, 0.6924, 0.5951], ["O", "9b", 0.0195, 0.3731, 0.7651]], "relaxed_in": "r²SCAN+U (U = 1 eV on Cr, 1.4 eV on Ti and 1 eV on V)", "starting_structure": "a calculated one from the Alexandria database"}, "values": {"is_altermagnet": false, "largest_spin_moment_within_a_sphere_μB": 2.39}, "ground_state": {"method": "r²SCAN+U", "program": "dft", "energy_above_hull_meV_per_atom": 14, "magnetic_order": "antiferromagnetic"}, "notes_on_the_results": {"notes": ["It isn't an altermagnet, since a translation takes one spin's atoms to the other's, which makes the two spins' bands the same at every k-point. None of the orders that were searched is one.", "The remaining notes are on the crystal's structure and ground state.", "The crystal's relaxation began in space group P1 with 10 atoms in the primitive cell, and ended within 0.03 Å of the higher symmetry of space group R3.", "Another structure of this formula, one from our own calculations in space group R3 too but with its atoms arranged differently, lies 12 meV per atom below the crystal."]}}